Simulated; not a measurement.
{"formula": "GaTeF", "space_group": "Pm", "property": "point defect", "of": {"defect": "Co on Ga's site", "site": ["Ga", "1b", 0.1374, 0.5, 0.5249]}, "method": {"name": "HSE06 supercell at one k-point, with the atoms held where r²SCAN+rVV10 left them after a search in PBEsol, and corrected for its size", "program": "VASP 6.6.1, with our DFT code for the band gap and the permittivities, and pydefect 0.10.1 for the correction", "known_error": "Twelve levels of V to Ni in five semiconductors, none an oxide or halide, lay 0.2 eV too near the valence band on average and up to 0.75."}, "notes": ["Charges from +2 to −2 were calculated, in a supercell of 48 atoms whose images lie 10.5 Å apart. There, at one mean-value k-point, away from Γ, VASP relaxed 27 defect structures with PBEsol, and then, with r²SCAN+rVV10, the best at each charge that the defect held. A relaxation stops, often at its first step in the second functional, once it is predicted to gain under 4 meV more in the first or 8 meV in the second, and that gain is counted. One that runs out of steps may have up to 50 meV left. The size correction (after Kumagai and Oba) uses a static permittivity of 6.1 to 15.0 by axis. Of two sites it is on the one that is lowest at a charge of 0, by 0.18 eV in PBEsol. Its other charges were started only there, and on another site its levels may differ.", "Where Co has a partly filled d or f shell, its levels are less sure, since its structures and spins come from semilocal functionals, and a hybrid too can misplace such a shell.", "An electron that might trap itself beside it wasn't sought. Only the nearest neighbours are listed, so longer bonds may be left out.", "The remaining notes are on the crystal's structure and ground state.", "The gap in r²SCAN+rVV10 is typically 20 to 30% too narrow, by our tests.", "With spin–orbit coupling a gap in r²SCAN+rVV10 is usually too narrow, so it needn't be nearer the real one than the gap without."], "caution": "Some of these results are doubtful; see the notes after them.", "structure": {"cell": {"a": 5.238, "b": 4.129, "c": 6.545, "beta": 105.33}, "sites": [["Ga", "1a", 0, 0, 0], ["Ga", "1b", 0.1374, 0.5, 0.5249], ["Te", "1a", 0.8468, 0, 0.3501], ["Te", "1b", 0.2873, 0.5, 0.9383], ["F", "1a", 0.6996, 0, 0.7894], ["F", "1b", 0.4294, 0.5, 0.433]], "relaxed_in": "r²SCAN+rVV10", "starting_structure": "a calculated one from the Alexandria database"}, "values": {"host_band_gap_eV": 2.88, "stable_charges": null, "transition_levels": [{"charges": "+1/0", "above_valence_band_eV": null, "below_conduction_band_eV": null}, {"charges": "0/-1", "above_valence_band_eV": 0.4, "below_conduction_band_eV": 2.48}]}, "ground_state": {"method": "r²SCAN+rVV10", "program": "our DFT code", "energy_above_hull_meV_per_atom": 112, "magnetic_order": "none"}, "notes_on_the_results": {"notes": ["VASP then ran HSE06 on five of the defect's structures and on the perfect cell, with the atoms held. Those are the states that were stable in r²SCAN or might become so, with any other spin that lay lowest in PBEsol but that neither of the two could hold, and the hybrid hasn't tested any other charge. The valence-band top is the perfect cell's highest level, moved by r²SCAN's step from its k-point to the true top, and the gap of 2.9 eV is HSE06's by our DFT code. These values leave out spin–orbit coupling, which narrows the ground state's gap by 0.24 eV.", "A carrier is widely spread in the hybrid. In so small a cell its exchange with itself and the size correction then make its level too deep, so that isn't settled.", "As the Fermi level rises through the gap, the defect's charge seems to go from +1 to 0, then −1. (+1/0) isn't settled, and came out 0.13 eV above the valence-band top and 2.75 eV below the conduction-band bottom. (0/−1) lies 0.40 eV above the valence-band top and 2.48 eV below the conduction-band bottom.", "Counting from the valence-band top, the study from r²SCAN+rVV10's energies, in the same gap, has (+1/0) at 0.31 eV; (0/−1) at 0.67 eV; (−1/−2) at 2.77 eV.", "At a charge of 0, with two unpaired electrons and 81% of the atoms' spin on one Co, it has 1 F at 1.76 Å and 3 Te at 2.52 to 2.57 Å, where Ga had 1 F at 1.79 Å and 3 Te at 2.61 to 2.64 Å. At a charge of −1, with three unpaired electrons and 92% of the atoms' spin on one Co, it has 1 F at 1.80 Å and 3 Te at 2.61 Å, where Ga had 1 F at 1.79 Å and 3 Te at 2.61 to 2.64 Å. At a charge of +1, with one unpaired electron and 68% of the atoms' spin on one Co, it has 1 F at 1.75 Å and 3 Te at 2.50 to 2.57 Å, where Ga had 1 F at 1.79 Å and 3 Te at 2.61 to 2.64 Å.", "At a charge of −2, HSE06 leaves a force of 0.7 eV/Å, net of any in the perfect cell, on an atom of a localised state that misses being stable by 0.39 eV, so that state might gain up to some tenths of an eV by relaxing. At a charge of +1 a carrier has a wide orbital, which in so small a cell gains up to 0.12 eV too much by exchange with itself, so it may be bound that much less.", "In r²SCAN another spin lay about as low at a charge of 0. The hybrid may not have been run with that spin, so such a charge may be more stable than it seems here.", "HSE06 often makes so wide a gap too narrow, by a few tenths of an eV or, in the widest, by over 2 eV, so levels may lie further from one edge or both than is given, and one just inside the true gap may be missed.", "The remaining notes are on the crystal's structure and ground state.", "The crystal's relaxation moved far from the starting structure."]}, "run_times": {"this_property": ["Our DFT code, r²SCAN single point, 2 runs (6 atoms): 7 s (72 k-points) and 14 s (280 k-points) on 4 vCPUs (AMD EPYC).", "Our DFT code, r²SCAN single point with band energies, 5 runs (6 atoms): from 7 s (72 k-points, bands at 10 k-points) to 14 s (150 k-points, bands at 4 k-points) on 4 vCPUs, summing to 47 s.", "Our DFT code, HSE06 single point with band energies (6 atoms, 72 k-points, bands at 3 k-points): 42 s on 16 vCPUs (AMD EPYC).", "Our DFT code, r²SCAN DFPT Γ-point phonons, permittivity and Born charges with their ground state (6 atoms, 120 k-points, further k-points of its own for the field's response): 24 s on 16 vCPUs (AMD EPYC).", "pydefect, finite-size charge corrections, 33 runs: 2 to 4 s each on 4 vCPUs, summing to 72 s.", "Its runs, timed or not, include those on the perfect crystal, and the semilocal search for the defect's structures."]}}